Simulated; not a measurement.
{"formula": "C16H18FNO2", "space_group": "C2", "property": "orbital make-up of the electronic states", "method": {"name": "r²SCAN+rVV10, with Löwdin's projections of the states", "program": "our DFT code", "known_error": "In our tests on 61 crystals, our DFT code and VASP agreed within 0.05 eV on a centre and 1 point on a share nine times in ten, but another choice of orbitals often changes a share by 10 to 60% of itself, and typically moves a centre by 0.1 eV, or by 0.3 for an early metal's d and 0.7 for a metal's p."}, "notes": ["Our DFT code projects the states on free atoms' orbitals, made orthogonal by Löwdin's method, and our own script averages over energy, so counts and shares are approximate.", "A shell's centre is the mean energy of the middle 80% of its filled states, over all its element's atoms, and its marks are the means around their 10% and 90% points. Its count includes its share of the bonds, so a formally empty shell has one too.", "What a shell has below the lowest energy that is counted, as in the 2s bands of N, O and F, is left out, so its count can be short.", "Energies are from the valence-band top, and states are counted down to −12 eV. A shell may have gaps between its marks, so its centre is a mean and needn't be a level. Weight in a distant band can pull a mark far out, and the centre too.", "The shares of the highest filled and the lowest empty state are means over any states that are degenerate with them. Those within 0.3 eV can differ, since a flatter band nearby can outweigh that state.", "The rest of the states lies in shells that aren't named, such as most elements' outer s, or in no orbital, as between the atoms.", "The remaining notes are on the crystal's structure and ground state.", "In a crystal of molecules, the gap in r²SCAN+rVV10 was typically 35 to 45% narrower than by G₀W₀ in our tests."], "caution": "The crystal's structure or ground state is in some doubt; see the notes after the results.", "values": {"filled_shells": {"C 2p": {"electrons_per_atom": 2.8, "centre_eV": -4.6, "lower_mark_eV": -9.0, "upper_mark_eV": -1.0}, "H 1s": {"electrons_per_atom": 0.7, "centre_eV": -5.61, "lower_mark_eV": -9.6, "upper_mark_eV": -2.9}, "O 2p": {"electrons_per_atom": 4.7, "centre_eV": -2.78, "lower_mark_eV": -7.0, "upper_mark_eV": -0.4}, "N 2p": {"electrons_per_atom": 4.0, "centre_eV": -6.92, "lower_mark_eV": -9.2, "upper_mark_eV": -3.1}, "F 2p": {"electrons_per_atom": 5.2, "centre_eV": -5.77, "lower_mark_eV": -8.9, "upper_mark_eV": -3.0}}, "shares_within_0.3_eV_of_the_valence_band_top_percent": {"C 2p": 62, "O 2p": 27, "F 2p": 5, "H 1s": 2, "N 2p": 2, "the rest": 3}, "shares_within_0.3_eV_of_the_conduction_band_bottom_percent": {"C 2p": 89, "H 1s": 1, "O 2p": 1, "N 2p": 1, "the rest": 8}, "shares_of_the_highest_filled_state_percent": {"C 2p": 63, "O 2p": 26, "F 2p": 4, "H 1s": 2, "N 2p": 2, "the rest": 3}, "shares_of_the_lowest_empty_state_percent": {"C 2p": 88, "H 1s": 2, "N 2p": 1, "O 2p": 1, "the rest": 8}}, "structure": {"cell": {"a": 20.568, "b": 6.204, "c": 11.17, "beta": 93.62}, "sites": [["C", "4c", 0.0066, 0.0552, 0.2717], ["C", "4c", 0.0048, 0.9047, 0.8195], ["C", "4c", 0.0213, 0.6984, 0.1932], ["C", "4c", 0.045, 1, 0.3741], ["C", "4c", 0.0594, 0.6437, 0.296], ["C", "4c", 0.0722, 0.7948, 0.387], ["C", "4c", 0.1024, 0.5391, 0.5617], ["C", "4c", 0.1183, 0.743, 0.4941], ["C", "4c", 0.1239, 0.3947, 0.927], ["C", "4c", 0.1477, 0.5995, 0.9518], ["C", "4c", 0.1575, 0.2446, 0.8636], ["C", "4c", 0.1887, 0.065, 0.1871], ["C", "4c", 0.2082, 0.6538, 0.912], ["C", "4c", 0.1965, 0.2196, 0.2934], ["C", "4c", 0.2184, 0.3009, 0.8259], ["C", "4c", 0.2446, 0.5046, 0.8506], ["H", "4c", 0.0125, 0.5797, 0.1229], ["H", "4c", 0.0139, 0.216, 0.7377], ["H", "4c", 0.0333, 0.9493, 0.9006], ["H", "4c", 0.0547, 0.1179, 0.4446], ["H", "4c", 0.0525, 0.5458, 0.5892], ["H", "4c", 0.0808, 0.4844, 0.303], ["H", "4c", 0.1083, 0.3972, 0.5056], ["H", "4c", 0.1193, 0.8808, 0.5553], ["H", "4c", 0.1202, 0.7104, 0.0039], ["H", "4c", 0.1372, 0.0855, 0.8465], ["H", "4c", 0.1352, 0.5215, 0.642], ["H", "4c", 0.1624, -0.0792, 0.2126], ["H", "4c", 0.1609, 0.1457, 0.1138], ["H", "4c", 0.1883, 0.6013, 0.3872], ["H", "4c", 0.1981, 0.8745, 0.415], ["H", "4c", 0.2284, 0.8124, 0.9313], ["H", "4c", 0.2209, 0.6928, 0.5199], ["H", "4c", 0.2466, 0.1807, 0.7815], ["O", "4c", 0.2087, 0.1362, 0.3963], ["O", "4c", 0.1929, 0.4173, 0.2733], ["N", "4c", 0.1856, 0.7246, 0.4512], ["F", "4c", 0.0658, 0.3369, 0.9686]], "relaxed_in": "r²SCAN+rVV10", "starting_structure": "a measured one from the Crystallography Open Database"}, "ground_state": {"method": "r²SCAN+rVV10", "program": "our DFT code", "energy_above_hull_meV_per_atom": 165, "magnetic_order": "none"}, "notes_on_the_results": {"notes": ["The remaining notes are on the crystal's structure and ground state.", "The crystal's relaxation moved far from the starting structure.", "Its volume ends 10% smaller and its cell's c ends 10% shorter than in the measured structure from which it began. The calculation leaves out thermal and zero-point expansion."]}, "run_times": {"this_property": ["Our DFT code, r²SCAN+rVV10 single point with density of states (76 atoms, 75 k-points, 500-point k-mesh for the density of states): 15 min on 16 vCPUs (Intel Xeon)."]}}